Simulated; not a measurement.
{"formula": "SrSnO3", "space_group": "Pm-3m", "property": "thermal expansion", "method": {"name": "harmonic phonons by finite displacements in r²SCAN", "program": "Our DFT code for the forces and phonopy 4.13 for the interpolation, with our own scripts for the force constants and sums", "known_error": "In our tests of r²SCAN, 11 of 136 crystals with a measured structure had an imaginary mode, and in 7 crystals whose lowest mode was at 20i to 73i cm⁻¹, VASP's lay within 9 cm⁻¹ of it."}, "notes": ["The values leave out spin–orbit coupling.", "The remaining notes are on the crystal's structure and ground state.", "The gap of an oxide of Zn, Cd, In or tetravalent Sn in r²SCAN is often half the real one."], "caution": "Some of these results are doubtful; see the notes after them.", "structure": {"cell": {"a": 4.06}, "sites": [["Sr", "1a", 0, 0, 0], ["Sn", "1b", 0.5, 0.5, 0.5], ["O", "3c", 0, 0.5, 0.5]], "relaxed_in": "r²SCAN", "starting_structure": "a calculated one from the Materials Project"}, "values": {"mean_linear_expansion_at_300_K_1e-6_per_K": null}, "ground_state": {"method": "r²SCAN", "program": "our DFT code", "energy_above_hull_meV_per_atom": 35, "magnetic_order": "none"}, "notes_on_the_results": {"notes": ["No expansion was calculated, since the quasi-harmonic approximation needs every phonon to be real.", "There are imaginary modes at 5 of the 10 wavevectors that were calculated. The lowest calculated mode is 169i cm⁻¹ at R. It has 100% of its kinetic energy on O. O moves furthest. So the crystal would distort at 0 K, unless zero-point motion prevents it. Heat can make such a structure stable, which harmonic phonons can't show.", "The remaining notes are on the crystal's structure and ground state.", "The crystal lies 35 meV per atom above another structure of this formula, a measured one (COD 9014162) in space group Pnma."]}, "run_times": {"this_property": ["Our DFT code, r²SCAN single point, 5 runs (5 atoms, 8×8×8 k-mesh): 5 to 14 s each on 4 vCPUs (AMD EPYC), summing to 56 s.", "Our DFT code, r²SCAN single point, 20 runs: from 9 s (10 atoms, 256 k-points) to 23 s (20 atoms, 128 k-points) on 16 vCPUs (AMD EPYC), summing to 5.2 min.", "Our DFT code, r²SCAN DFPT permittivity and Born charges with their ground state (5 atoms, 128 k-points, further k-points of its own for the field's response): 9 s on 4 vCPUs (AMD EPYC).", "phonopy, phonon spectrum and thermal properties from given force constants (5 atoms): 2 s on 4 vCPUs (AMD EPYC).", "phonopy, phonon density of states from given force constants (5 atoms): 3 s on 4 vCPUs (AMD EPYC).", "Together these used 89 vCPU-minutes."]}}